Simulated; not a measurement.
{"formula": "TaGe2", "space_group": "P6_222", "property": "electron–phonon coupling and superconductivity", "method": {"name": "Harmonic phonons and their coupling to the electrons by linear response in PBEsol, with spin–orbit coupling, and then the isotropic Eliashberg equations, with an assumed μ* of 0.13, the conventional value (arXiv:cond-mat/9604124), which we take at the phonons' root mean square energy", "program": "dft", "known_error": "In our tests on 11 heavy superconductors it gave 0.4 to 3.4 times the measured transition temperatures, and typically 0.8 times."}, "notes": ["The mesh of phonons stands for a supercell 13 Å wide. The electrons' smearing of 0.4 eV, with which the phonons were calculated, can hide a weak charge-density wave. For the sums over the Fermi surface, the phonons and their coupling were interpolated onto a much denser mesh.", "Our own script gets the gap at 0 K, which is Δ and not 2Δ, from the isotropic transition by Mitrović's fit, the coherence length from that gap, and the penetration depth from λ and the plasma energy, as means over directions for a crystal without defects.", "It's in PBEsol since the DFT code's linear response in r²SCAN doesn't take spin–orbit coupling."], "caution": "Some of these results are doubtful; see the notes after them.", "structure": {"cell": {"a": 4.97, "c": 6.744}, "sites": [["Ta", "3c", 0.5, 0, 0], ["Ge", "6i", 0.1636, 0.3272, 0]], "relaxed_in": "r²SCAN", "starting_structure": "a measured one from the Crystallography Open Database"}, "values": {"electron_phonon_coupling_lambda": 0.51, "lambda_by_the_element_that_moves": {"Ta": 0.24, "Ge": 0.28}, "three_lowest_branches_share_of_lambda_percent": 25, "most_strongly_coupled_share_of_the_zone_that_gives_half_of_lambda_percent": 47, "superconducting_temperature_K": 1.4, "superconducting_temperature_at_other_mu_star_K": {"0.10": 2.4, "0.16": 0.76}, "superconducting_temperature_anisotropic_K": 1.5, "superconducting_temperature_by_mcmillans_formula_K": 1.6, "superconducting_temperature_by_allen_and_dynes_formula_K": 1.6, "superconducting_gap_meV": 0.22, "gap_spread_percent": 26, "london_penetration_depth_nm": 65, "coherence_length_nm": 290, "sommerfeld_coefficient_with_phonon_enhancement_mJ_per_K2_per_mol_of_formula_units": 4.4, "states_of_both_spins_at_fermi_level_per_eV_per_atom": 0.41, "plasma_energy_eV": 3.7, "root_mean_square_fermi_speed_1e6_m_per_s": 0.45, "coupling_weighted_logarithmic_mean_phonon_energy_meV": 16, "coupling_weighted_root_mean_square_phonon_energy_meV": 18, "lambda_times_mean_square_phonon_energy_meV2": 170, "phonon_energy_below_which_half_of_lambda_lies_meV": 16, "highest_phonon_energy_meV": 33}, "measured": ["Measured: superconducting temperature 1.93 K (C40, bulk specimen)."], "ground_state": {"method": "r²SCAN", "program": "dft", "energy_above_hull_meV_per_atom": 26, "magnetic_order": "none"}, "notes_on_the_results": {"notes": ["The values aren't for the structure given, but for the one to which it relaxes again in PBEsol without spin–orbit coupling, where its volume is 1.3% smaller.", "The anisotropic transition temperature is from equations that let the gap vary over the Fermi surface, and follow the density of states away from the Fermi level. At a quarter of that temperature, the middle 90% of the states at the Fermi level have gaps of 0.19 to 0.25 meV, a spread of 26% of their mean.", "With an eighth of the points on the mesh for the Fermi surface, λ comes out within 1%, and the transition within 0.1 K. The full mesh's density of states is within 3% of the converged one. The phonons' own mesh wasn't refined. At q = (0.5, 0, 0) and q = (0.5, 0, 0.5) in the reciprocal axes of the cell that is given, where a distortion would double the primitive cell, the phonons are merely interpolated, so an instability there could be missed."]}, "run_times": {"this_property": ["PBEsol single point, 2 runs (9 atoms): 6 s (100 k-points) and 26 s (800 k-points) on 4 vCPUs (AMD EPYC).", "PBEsol relaxation (9 atoms, 384 k-points, 6 steps): 15 s on 4 vCPUs (AMD EPYC).", "PBEsol+SOC DFPT electron–phonon coupling with its ground state, Boltzmann resistivity and Eliashberg equations (9 atoms, 144 k-points, 18-point q-mesh, 3,888-point fine k- and q-mesh): 5.5 h on 60 vCPUs (Intel Xeon).", "Together these used 332 vCPU-hours."]}}